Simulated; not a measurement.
{"formula": "C14H14S2", "space_group": "P2_1", "property": "band gap under pressure", "method": {"name": "r²SCAN+rVV10, from cells of slightly less and more volume with the shape and atoms relaxed, at 0 K", "program": "dft", "known_error": "In our tests of r²SCAN on nine mostly stiff crystals without moments, the gap's dE/d ln V was on average 1.0 eV from the measured one and its dE/dP 7 meV per GPa, though a soft crystal's error per GPa can be many times that."}, "notes": ["Its molecules, chains or layers are only weakly bound to one another, so the modulus, and any slope per GPa, is rough.", "The remaining notes are on the crystal's structure and ground state.", "In a crystal of molecules, the gap in r²SCAN+rVV10 was typically 35 to 45% narrower than by G₀W₀ in our tests."], "caution": "Some of these results are doubtful; see the notes after them.", "structure": {"cell": {"a": 7.353, "b": 5.654, "c": 14.558, "beta": 93.32}, "sites": [["C", "2a", 0.0186, 0, 0.4156], ["C", "2a", 0.0316, 0.0735, 0.6768], ["C", "2a", 0.1368, 0.6299, 0.3662], ["C", "2a", 0.1504, 0.4461, 0.6263], ["C", "2a", 0.1359, 0.0808, 0.1777], ["C", "2a", 0.1652, 0.844, 0.4123], ["C", "2a", 0.1753, 0.2322, 0.6734], ["C", "2a", 0.167, 0.1988, 0.0132], ["C", "2a", 0.1976, 0.0324, 0.0833], ["C", "2a", 0.2205, 0.1574, 0.9248], ["C", "2a", 0.2842, 0.8214, 0.0621], ["C", "2a", 0.3095, 0.9474, 0.9056], ["C", "2a", 0.3465, 0.9104, 0.4571], ["C", "2a", 0.341, 0.778, 0.9743], ["H", "2a", 0.037, 0.1667, 0.4518], ["H", "2a", -0.0077, 0.1325, 0.1747], ["H", "2a", 0.0511, 0.907, 0.7127], ["H", "2a", 0.0978, 0.3629, 0.0278], ["H", "2a", 0.1528, 0.9265, 0.2222], ["H", "2a", 0.1953, 0.2891, 0.8714], ["H", "2a", 0.2134, 0.2269, 0.21], ["H", "2a", 0.2485, 0.5049, 0.3632], ["H", "2a", 0.262, 0.5711, 0.6234], ["H", "2a", 0.3087, 0.688, 0.1151], ["H", "2a", 0.3336, 0.9631, 0.5288], ["H", "2a", 0.4038, 0.062, 0.4219], ["H", "2a", 0.4114, 0.6147, 0.9598], ["H", "2a", 0.4438, 0.7658, 0.455], ["S", "2a", 0.3876, 0.8745, 0.7955], ["S", "2a", 0.3971, 0.1839, 0.7262]], "relaxed_in": "r²SCAN+rVV10", "starting_structure": "a measured one from the Crystallography Open Database"}, "values": {"gap_slope_with_pressure_meV_per_GPa": -66.2, "gap_slope_with_log_volume_eV": 0.67, "least_direct_gap_slope_with_log_volume_eV": 0.63, "hydrostatic_bulk_modulus_GPa": 10.2}, "ground_state": {"method": "r²SCAN+rVV10", "program": "dft", "energy_above_hull_meV_per_atom": 123, "band_gap_eV": 3.77, "magnetic_order": "none"}, "notes_on_the_results": {"notes": ["With 2% less and more volume (steps of 0.02 in ln V), and the shape and atoms relaxed, the pressure changes by +0.22 and −0.19 GPa, which is a bulk modulus of 10.2 GPa. Each 1% of volume changes a by 0.37%, b by 0.37% and c by 0.26%, and the angles too.", "The r²SCAN+rVV10 gap changes by −15 meV when squeezed and by +11 meV when stretched, so dE/d ln V is 0.67 eV and dE/dP is −66.2 meV per GPa.", "The least direct gap changes by −13 meV when squeezed and by +12 meV when stretched, so its dE/d ln V is 0.63 eV and its dE/dP is −62.0 meV per GPa.", "A slope of under 1 eV in the volume is within the method's error, so even its sign is unsure.", "The remaining notes are on the crystal's structure and ground state.", "Its volume ends 6% smaller than in the measured structure from which it began. The calculation leaves out thermal and zero-point expansion."]}, "run_times": {"this_property": ["r²SCAN+rVV10 relaxation in a fixed cell, 9 runs (60 atoms, 64 k-points): from 44 s (1 step) to 2.6 min (9 steps) on 16 vCPUs (Intel Xeon), summing to 15 min.", "r²SCAN+rVV10 single point with band energies, 3 runs (60 atoms, 18 k-points): from 13 s (bands at 30 k-points) to 25 s (bands at 33 k-points) on 16 vCPUs, summing to 60 s.", "Together these used 4.3 vCPU-hours."]}}